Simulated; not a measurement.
{"formula": "GdSI", "space_group": "Pmmn", "property": "band gap", "method": {"name": "HSE06, without phonons or spin–orbit coupling, but for the values that name the coupling", "program": "dft", "known_error": "In our tests on 150 semiconductors to which it gave 1 to 4 eV, HSE06 missed the measured gap by 0.3 eV on average, and was up to about 1 eV too narrow in ionic ones."}, "notes": ["Whether the gap is direct is judged in the zone of the magnetic cell, which is twice as large as the crystal's primitive cell and folds its bands.", "That is with the moments along c, and is only an estimate, since a magnet's band edges may be other states in the two methods.", "The remaining notes are on the crystal's structure and ground state.", "r²SCAN+rVV10 can choose the wrong magnetic order, or give one to a crystal that really has none."], "values": {"band_gap_eV": 3.54, "gap_type": "indirect", "least_direct_gap_eV": 3.58, "band_gap_with_spin_orbit_eV": 3.4}, "structure": {"origin_choice": 2, "cell": {"a": 4.232, "b": 5.376, "c": 9.202}, "sites": [["Gd", "2a", 0.25, 0.25, 0.1248], ["S", "2b", 0.25, 0.75, 0.0688], ["I", "2b", 0.25, 0.75, 0.6346]], "relaxed_in": "r²SCAN+rVV10", "starting_structure": "a calculated one from the Materials Project"}, "ground_state": {"method": "r²SCAN+rVV10", "program": "dft", "energy_above_hull_meV_per_atom": 14, "band_gap_eV": 2.71, "band_gap_with_spin_orbit_eV": 2.57, "magnetic_order": "antiferromagnetic"}, "notes_on_the_results": {"notes": ["The gap with spin–orbit coupling is HSE06's, less the 0.14 eV that the coupling takes from the gap in r²SCAN+rVV10 on this structure.", "The remaining notes are on the crystal's structure and ground state.", "The crystal lies 14 meV per atom above another structure of this formula, one built by analogy with a form of SmSI, in space group R-3m."]}, "run_times": {"this_property": ["HSE06 single point with band energies (12 atoms, 3×3×3 k-mesh, bands at 10 k-points, spin-polarised): 90 s on 16 vCPUs (AMD EPYC)."]}}